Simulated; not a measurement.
{"property": "adsorption energy", "adsorbate": "SiH(NMe2)3", "adsorbate_name": "tris(dimethylamino)silane", "adsorbate_formula": "C6H19N3Si", "surface": "bare β-Ga₂O₃(010)", "series": ["Adsorption of the dimethylaminosilanes on bare β-Ga₂O₃(010), changing the number of amino groups", "Adsorption of SiH(NMe2)3 on bare oxides, changing the oxide", "Adsorption of SiH(NMe2)3 on β-Ga₂O₃(010), changing how the surface is ended"], "definition": "The energy of the slab with one adsorbate, less those of the relaxed clean slab and the free adsorbate, so that a negative one means binding. It has no zero-point, thermal or spin–orbit term.", "method": "Plane-wave PAW DFT, with a dipole correction and Gaussian smearing of 0.01 eV, extrapolated to none. r²SCAN+rVV10 relaxed the slabs at a cutoff of 570 eV with the Γ point. rev-vdW-DF2, RPBE-D3, HSE06-D3 and ωB97M-V are self-consistent single points on those structures, at 510 eV (570 for ωB97M-V). D3 is the dftd3 library's, with zero damping for RPBE and Becke–Johnson damping for HSE06. The free adsorbate is in a box, at Γ, relaxed from a conformer that the learned potential OrbMol chose. The DFT code's cutoffs are the middle of a smooth edge, and its single points have its search for lower electronic states. The slab's runs have no spin, and that with the adsorbate was tested for a magnetic state.", "slab": "The slab was cut from the bulk crystal, with 6 planes, of which the lowest 2 are held. Its back is bare and relaxed. Its cell has 48 Ga and 72 O, and one adsorbate on one side, which is 0.73 per nm².", "search": "The learned potential PET-MAD with D3 and another learned potential proposed poses from 240 starts and 48 further moves. DFT took a few steps in 11 trials, and went on to relax 3. The search was for the whole molecule, and didn't look for its reactions, whose products may lie much lower. Starts were put in contact, so a barrier may lie between the gas and a structure here.", "known_errors": "Against 25 measured energies of small molecules on bare MgO, TiO₂ and ZnO, r²SCAN+rVV10 passed our check. It missed them by 0.12 eV on average (20% of their mean), always binding too strongly, and changes between like cases by 0.08 eV (23%). The other methods' errors in the energies were 9% in rev-vdW-DF2, 17% in RPBE-D3, 24% in HSE06-D3 and 19% in ωB97M-V. None of those adsorbates had Si, so this case counts as unchecked. In 76 adsorptions of molecules on silicon and, less often, its oxide and nitride, mostly weak ones, the mean differences from our values corrected to CCSD(T) were 8% (0.05 eV) for r²SCAN+rVV10, 10% for rev-vdW-DF2, 12% for ωB97M-V, 15% for RPBE-D3 and 17% for HSE06-D3. In 70 random cases, two searches that were at least as thorough as this one differed by over 0.05 eV in five (by up to 1.2 eV, or about 50%), and in a sixth only one of them found a minimum with the molecule whole. So a lower structure is missed in a few per cent or more. In 25 cases, 1.3 to 2 times the area moved the energy by 0.02 eV on average (1%), and 0.19 at most. In 27 cases on nine crystalline faces, a slab half as thick again moved it by 0.01 eV on average (1%) and 0.08 at most, but on rutile TiO₂(110) the thickness moved it by up to 0.3 eV (12%).", "notes": ["The energies here count from a higher, metastable form."], "adsorption_energy_eV": {"r²SCAN+rVV10": -3.38, "rev-vdW-DF2": -2.81, "RPBE-D3": -2.54, "HSE06-D3": -3.36, "ωB97M-V": -3.44}, "agreement": "The 5 functionals agree on the sign. They span 0.90 eV, or 27% of r²SCAN+rVV10's value.", "lower_product_from_another_start": {"about": "So in r²SCAN+rVV10 the whole adsorbate is at best metastable. The barrier to this wasn't calculated and may be high, and other products may lie lower.", "binding": "It is split into C4H12N2Si (bonded to the surface's Ga and O), H (bonded to the surface's Ga) and C2H6N (bonded to the surface's Ga). Within the adsorbate 1 Si–H and 1 Si–N bonds opened. Within the slab 2 Ga–O bonds opened and 1 Ga–O bond formed.", "energy_from_the_same_zero_eV": {"r²SCAN+rVV10": -3.91, "rev-vdW-DF2": -3.33, "RPBE-D3": -3.06, "HSE06-D3": -3.85, "ωB97M-V": -3.9}}, "log10_of_the_desorption_rate_per_s": {"about": "Only an estimate, which takes the binding energy for the barrier. Its prefactor of 1e16 per second is assumed, and could be off by two or three powers of ten. Each 0.1 eV of error in the energy is about another, and r²SCAN+rVV10 mostly binds too strongly, so the true rate is probably higher, and may lie outside the range. A reaction may come first.", "150 °C": {"r²SCAN+rVV10": -24, "range_over_the_functionals": [-25, -14]}, "300 °C": {"r²SCAN+rVV10": -14, "range_over_the_functionals": [-14, -6]}}, "in_r²SCAN+rVV10": {"geometry": {"about": "A bond here is a distance within 0.4 Å of the sum of two covalent radii, or 0.3 Å with H.", "binding": "2 of its N are each bonded to 1 Ga of the surface; its Si is bonded to 1 O of the surface.", "bonds_to_the_surface": {"adsorbate N (which had bonds to 2 C and 1 Si) to surface Ga (which had bonds to 3 O)": {"ang": [1.95, 1.98], "bond_index_ICOBI": [0.59, 0.55]}, "adsorbate Si (which had bonds to 1 H and 3 N) to surface O (which had bonds to 2 Ga)": {"ang": [1.82], "bond_index_ICOBI": [0.53]}}, "height_of_its_lowest_N_over_the_outermost_O_ang": 1.73, "its_most_changed_bonds_free_and_adsorbed_ang": {"Si–N": [[1.718, 1.935], [1.716, 1.912], [1.713, 1.722]], "C–N": [[1.445, 1.496], [1.446, 1.492], [1.449, 1.486], [1.447, 1.475]], "Si–H": [[1.49, 1.522]]}, "largest_move_in_the_slab_but_for_H_ang": {"Ga": 0.57}, "shortest_distance_to_its_periodic_images_ang": 4.96}, "parts_of_the_energy_eV": {"straining_the_slab": 1.17, "straining_the_adsorbate": 3.21, "between_its_periodic_images_without_the_slab": -0.01, "joining_the_two_in_those_shapes": -7.75}, "rVV10's_term_within_the_whole_eV": -0.82, "bader_charges_e": {"net_on_the_adsorbate's_atoms": 0.38, "at_its_closest_bonds_before_and_after": {"adsorbate Si (which had bonds to 1 H and 3 N)": [3.12, 3.1], "surface O (which had bonds to 2 Ga)": [-1.24, -1.46], "adsorbate N (which had bonds to 2 C and 1 Si)": [-1.53, -1.41], "surface Ga (which had bonds to 3 O)": [1.85, 1.88]}}, "dipole_of_the_free_adsorbate_debye": 0.69, "shift_of_the_vacuum_level_on_adsorption_eV": -1.08, "other_relaxed_structures": [{"binding": "Its Si is bonded to 1 O of the surface; 1 of its N is bonded to 1 Ga of the surface; 1 of its H is bonded to 1 Ga of the surface.", "closest_bonds": ["adsorbate Si (which had bonds to 1 H and 3 N) to surface O (which had bonds to 2 Ga), 1.79 Å", "adsorbate N (which had bonds to 2 C and 1 Si) to surface Ga (which had bonds to 3 O), 1.97 Å"], "energy_from_the_same_zero_eV": -2.73}], "structure": {"about": "In Å, from the slab's nearest atom, with z along the outward normal.", "cell_ang": [[11.595, 0.0, 0.0], [-2.913, 11.854, 0.0], [0.0, 0.0, 29.0]], "adsorbate": ["Si 0.17 -0.44 1.76", "H 0.07 -0.94 3.19", "C 1.10 1.37 3.65", "N 0.68 1.12 2.29", "C 0.67 2.35 1.54", "H 2.13 1.75 3.67", "H 1.06 0.45 4.24", "H 0.47 2.12 4.14", "H 0.30 2.19 0.54", "H 1.68 2.82 1.50", "H 0.03 3.11 2.00", "C -2.44 0.13 2.39", "N -1.70 -0.90 1.61", "C -2.07 -2.23 2.14", "H -2.17 0.02 3.45", "H -3.51 0.00 2.26", "H -2.16 1.13 2.07", "H -1.68 -2.32 3.16", "H -1.67 -3.01 1.50", "H -3.16 -2.32 2.17", "C 2.78 -1.36 1.82", "N 1.42 -1.85 1.44", "C 1.18 -3.04 2.30", "H 2.86 -1.33 2.91", "H 2.93 -0.35 1.46", "H 3.54 -2.05 1.43", "H 1.09 -2.73 3.35", "H 0.28 -3.56 1.99", "H 2.04 -3.72 2.20"], "nearest_atoms_of_the_slab": ["O 0.00 0.00 0.00", "Ga -1.79 -0.50 -0.30", "Ga 1.26 -2.67 -0.35", "O 2.62 0.78 -0.34", "O -0.32 -3.50 -0.31", "O -3.04 -3.87 -0.28", "Ga 2.67 2.64 -0.70", "Ga 4.19 -0.02 -0.72", "O 1.20 2.29 -1.84", "O -0.21 4.55 -0.30", "O 2.68 4.37 -0.31", "O 2.74 -3.77 -0.41", "O -3.13 0.74 -0.44", "Ga -0.24 3.50 -1.78", "O 5.38 -3.47 -0.28", "Ga 1.09 0.33 -1.68", "Ga -3.06 2.57 -0.74", "O 1.36 -1.55 -1.83", "O -1.72 2.45 -2.04", "Ga -1.42 -3.46 -1.76", "Ga -4.59 -3.08 -0.71", "O 4.03 -1.43 -1.87", "O -5.79 0.44 -0.29", "O -1.74 -1.53 -1.81", "Ga 4.22 -3.38 -1.75", "Ga 2.62 -5.58 -0.73", "Ga -3.12 -5.69 -0.69"]}}, "orbital_levels_from_the_vacuum_eV": {"about": "A thin slab's edges differ from a thick crystal's, and may be those of either face. An empty level within 1.2 eV of the vacuum is left out.", "r²SCAN+rVV10": {"clean_slab_over_the_whole_zone": {"highest_filled": -6.41, "lowest_empty": -4.49}, "free_adsorbate": {"highest_filled": -4.91}, "with_the_adsorbate_on_the_mesh": {"highest_filled": -5.34, "lowest_empty": -3.35, "shares_of_those_on_the_adsorbate": [0.0, 0.03]}}, "HSE06": {"clean_slab_over_the_whole_zone": {"highest_filled": -7.19, "lowest_empty": -4.08}, "free_adsorbate": {"highest_filled": -5.6}, "with_the_adsorbate_on_the_mesh": {"highest_filled": -6.0, "lowest_empty": -2.97, "shares_of_those_on_the_adsorbate": [0.96, 0.03]}}}, "runs_below": "They are those on the slab with its adsorbate, and any that ran out of memory. The references' had like inputs, and are left out with their warnings. The first steps were stopped after six on purpose, which the DFT code can call a failure.", "run_times": ["relaxations with a learned potential, and not DFT (149 atoms): 62 s on one shared H100.", "search for poses with the learned potential PET-MAD-S 1.6.0 and D3 (149 atoms): 1,981 s on 16 vCPUs (AMD EPYC).", "r²SCAN+rVV10 first steps from several poses in the DFT code, 4 runs (149 atoms): 91 to 612 s each on 8 vCPUs (AMD EPYC, Intel Xeon).", "r²SCAN+rVV10 relaxation, 3 runs (149 atoms): 263 to 1,486 s each on 8 vCPUs (AMD EPYC, Intel Xeon).", "r²SCAN+rVV10 single point, 3 runs (149 atoms): 137 to 638 s each on 8 vCPUs (AMD EPYC, Intel Xeon).", "rev-vdW-DF2 and RPBE single points, 2 runs (149 atoms): 145 to 190 s each on 8 vCPUs (Intel Xeon).", "HSE06 single point, 2 runs (149 atoms): 381 to 610 s each on 8 vCPUs (AMD EPYC, Intel Xeon).", "run in the DFT code that needed more memory, 2 runs: 580 to 1,213 s each on 8 vCPUs (AMD EPYC, Intel Xeon).", "ωB97M-V single point, 2 runs (149 atoms): 739 to 1,527 s each on 16 vCPUs (AMD EPYC, Intel Xeon)."]}